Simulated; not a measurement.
{"formula": "C8H6O6Pb", "space_group": "P-1", "property": "lattice thermal conductivity", "of": {"temperature_K": 600}, "method": {"name": "the phonons' Boltzmann equation with three-phonon, four-phonon and isotope scattering, and wave-like tunnelling between branches, on forces from r²SCAN+rVV10", "program": "The DFT code, phono3py 4.13 and FourPhonon 1.3, with our own scripts for the force constants", "known_error": "In our tests near 300 K, some in PBEsol, crystals that were too anharmonic for this method or had imaginary modes came out at 0.3 to 4 times the measured value."}, "notes": ["Wavevectors q are in the reciprocal axes of the conventional cell.", "The vibrations are calculated without spin–orbit coupling, which can shift them with such heavy atoms.", "The remaining notes are on the crystal's structure and ground state.", "The gap in r²SCAN+rVV10 is typically 20 to 30% too narrow, by our tests."], "caution": "Some of these results are doubtful; see the notes after them.", "values": {"conductivity_W_per_m_K": null}, "structure": {"cell": {"a": 6.567, "b": 7.854, "c": 8.141, "alpha": 79.14, "beta": 82.37, "gamma": 85.77}, "sites": [["Pb", "2i", 0.0583, 0.0881, 0.2128], ["H", "2i", 0.1621, 0.5801, 0.6995], ["H", "2i", 0.2514, 0.5712, 0.9398], ["H", "2i", 0.2617, 0.7234, 0.0425], ["H", "2i", 0.3545, 0.0674, 0.608], ["H", "2i", 0.3665, 0.4967, 0.1978], ["H", "2i", 0.4684, 0.7807, 0.8095], ["C", "2i", 0.2161, 0.7471, 0.3795], ["C", "2i", 0.2133, 0.2486, 0.8586], ["C", "2i", 0.219, 0.493, 0.6139], ["C", "2i", 0.2505, 0.3164, 0.6742], ["C", "2i", 0.2575, 0.5585, 0.4426], ["C", "2i", 0.3212, 0.2041, 0.563], ["C", "2i", 0.331, 0.4472, 0.3312], ["C", "2i", 0.3637, 0.2707, 0.3918], ["O", "2i", 0.1579, 0.8471, 0.4814], ["O", "2i", 0.1779, 0.0874, 0.9077], ["O", "2i", 0.2162, 0.348, 0.9622], ["O", "2i", 0.2365, 0.802, 0.2202], ["O", "2i", 0.2701, 0.6963, 0.928], ["O", "2i", 0.4337, 0.1587, 0.2851]], "relaxed_in": "r²SCAN+rVV10", "starting_structure": "a measured one from the Crystallography Open Database"}, "ground_state": {"method": "r²SCAN+rVV10", "program": "dft", "energy_above_hull_meV_per_atom": 140, "magnetic_order": "none"}, "notes_on_the_results": {"notes": ["The conductivity isn't settled, since the calculation gives its phonons a mean width of 18.1% of their frequencies, counting none as over 100%, which is too wide for the method, whose limit is 8%. That width may be the method's error, since the crystal has stiff bonds, with phonons up to 3381 cm⁻¹, and where such bonds swing, as in a molecular ion, this method can overstate four-phonon scattering. Without four-phonon scattering, whose calculated rates are unsure once they are so high, the mean width would be 5.2%. The fitted force constants give no imaginary phonon.", "Much of the heat would pass by tunnelling between modes, which this method overestimates in a crystal of weakly bound layers, chains or molecules. The solution itself came to 1.37 W/(m K), as a mean over directions. That and the figures below may be far off, and count as no values. In our tests, crystals that were too anharmonic mostly came out at 0.4 to 0.9 times their measured conductivities, but CuI at 4 times. The force constants were fitted to the forces in 142 randomly displaced supercells, with Born charges found by perturbation theory with r²SCAN.", "By direction, the solution came to 0.47 W/(m K) along a, 1.68 along b and 1.86 along c, and its principal values are 0.44, 1.70 and 1.97. The lowest lies 8° from a. The lowest isn't settled, since much of it is tunnelling between modes, which this method overestimates across weakly bound layers or chains.", "The heat capacity is 2.90 MJ/(m³ K). In displacements as large as classical thermal motion's, the cubic forces are 18% of the harmonic ones. The strongest bonds set that figure, which says little of a loosely held atom. Over all the modes, most of which carry little heat, the phonons' widths are on average 18.1% of their frequencies, and would be 5.2% without four-phonon scattering. Four-phonon collisions make 28% of the scattering of those that carry the heat.", "Half of the heat is carried by phonons below 29 cm⁻¹, and nine tenths below 113, in a spectrum that reaches 3381 and whose widest gap runs from 1664 to 2966. Half is carried by free paths of over 7.0 nm, in modes that hold 0.28% of the heat capacity. Half is carried by phonons that are faster than 2.0 km/s, and half by those that live longer than 3.3 ps. These medians follow whichever modes still carry the heat, so more scattering can raise them.", "By frequency, in steps of 25 cm⁻¹ from zero, the shares of the heat are 37, 43, 7, 2, 2, 1, 1, 1, 1 and 1%, with 4% above 250. By branch, counted from the lowest at each wavevector, the first 6 carry 30, 34, 16, 3, 3 and 1%, and the other 120 together 13%.", "These are the 8 modes with the largest shares of the heat on this mesh of 125 wavevectors, each with its number of equivalent wavevectors, its frequency, speed and lifetime, and their joint share: branch 1 at q = (1/5, 0, 0), ×2, 17 cm⁻¹, 3.0 km/s, 9.5 ps, 9.2%; branch 2 at q = (1/5, 0, 0), ×2, 20 cm⁻¹, 2.2 km/s, 14 ps, 7.7%; branch 2 at q = (0, 1/5, 0), ×2, 23 cm⁻¹, 2.5 km/s, 11 ps, 5.8%; branch 2 at q = (0, 0, 1/5), ×2, 24 cm⁻¹, 2.8 km/s, 8.8 ps, 5.6%; branch 3 at q = (1/5, 0, 1/5), ×2, 41 cm⁻¹, 3.8 km/s, 3.3 ps, 4.2%; branch 1 at q = (0, 1/5, 0), ×2, 15 cm⁻¹, 1.8 km/s, 13 ps, 3.7%; branch 3 at q = (1/5, 0, 0), ×2, 29 cm⁻¹, 2.4 km/s, 3.8 ps, 2.3%; branch 2 at q = (0, 1/5, 1/5), ×2, 32 cm⁻¹, 2.6 km/s, 3.8 ps, 2.2%. The modes nearest Γ also stand for the longer waves that the mesh misses, so their shares, and those of the lowest frequencies, depend on the mesh. The four-phonon rates are sampled at random, so the lifetime and share of a mode that is scattered mostly that way can be far off.", "It would be 15% higher without four-phonon scattering, the same with one isotope of each element, and the same by relaxation times, which treat every collision as resisting the flow. Tunnelling between modes gives 77% of it, or 1.1 W/(m K), which is left out of the shares of the heat above. Our own correction for the longest sound waves, which phono3py's mesh samples poorly, gives 6% of the conductivity. In grains of 100 nm, whose walls scatter every phonon, it is 1.33 W/(m K), or 97% as much. That includes 1.1 W/(m K) of tunnelling, which was calculated again with the walls' scattering added to the modes' widths. Of the heat in those grains, tunnelling aside, half is carried below 32 cm⁻¹ and nine tenths below 138, and the lowest three branches carry 77%. Tunnelling isn't calculated again for the mean values without four-phonon scattering and with one isotope of each element, but is held at 1.1 W/(m K).", "By the fitted force constants, the lowest optical mode at Γ is 47 cm⁻¹, moving the atoms mostly along a, with 85% of its kinetic energy on Pb; and the lowest mode of the waves that double the cell, at q = (0, 0, 1/2), is 26 cm⁻¹, moving the atoms mostly along a, with 68% of its kinetic energy on Pb and 22% on O. Under 40 cm⁻¹ the fit can be off by tens of cm⁻¹, and can hide a weak instability. A mode can be low because its atoms are heavy, so these shares needn't show which atom is held most loosely.", "At 600 K its phonons are strongly damped. Heat then also shifts their frequencies, which is left out, and can change the value by a third or more. The widths and the four-phonon share may be too high, and the conductivity too low, since the crystal has stiff bonds, with phonons up to 3381 cm⁻¹, and where such bonds swing, as in a molecular ion, this method can overstate four-phonon scattering. Hydrogen's zero-point motion is large, and its effect on the force constants is left out. In our test, r²SCAN gave LiH 1.5 times its measured conductivity, and NaH 3 times a pressed pellet's.", "A separate calculation of its harmonic spectrum, by frozen waves, found no imaginary mode at its own wavevectors.", "The remaining notes are on the crystal's structure and ground state.", "Its volume ends 6% smaller than in the measured structure from which it began. The calculation leaves out thermal and zero-point expansion."]}, "run_times": {"this_property": ["Drawing of randomly displaced supercells: 15 s on 4 vCPUs (Intel Xeon).", "r²SCAN+rVV10 single point, 146 runs: from 5 s (126 atoms, 2 k-points) to 78 s (210 atoms, 2×2×2 k-mesh) on 16 vCPUs, summing to 34 min.", "r²SCAN DFPT permittivity and Born charges with their ground state (42 atoms, 30 k-points, further k-points of its own for the field's response): 16 s on 16 vCPUs (AMD EPYC).", "phono3py and FourPhonon, phonon Boltzmann transport with three-phonon scattering and randomly sampled four-phonon processes, after a fit of force constants to given forces (42 atoms, 125 three-phonon q-points): 89 min on 16 vCPUs (AMD EPYC).", "Together these used 33 vCPU-hours."]}}